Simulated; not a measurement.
{"formula": "Sc4Pd2Ag", "space_group": "R-3m", "property": "plasma frequency and Fermi velocity", "method": {"name": "r²SCAN", "program": "The DFT code and BoltzTraP2 26.3.1", "known_error": "In our tests on 28 metals, its plasma frequencies missed the measured ones by 13% in the median and were mostly too high, most of all in the magnets Fe and FeSn, at 1.7 and 2.6 times the measured."}, "notes": ["BoltzTraP2 interpolated the bands from 396 irreducible k-points. The sums over the Fermi surface are at 300 K, without spin–orbit coupling. The plasma frequency is Drude's, unscreened. All electrons are taken to have one mean free path λ, which isn't calculated. Correlations that make electrons heavier are left out."], "structure": {"cell": {"a": 4.68, "c": 22.389}, "sites": [["Sc", "6c", 0, 0, 0.1298], ["Sc", "6c", 0, 0, 0.3816], ["Pd", "6c", 0, 0, 0.2532], ["Ag", "3a", 0, 0, 0]], "relaxed_in": "r²SCAN", "starting_structure": "a calculated one from the Alexandria database"}, "values": {"plasma_frequency_eV": 3.49, "rms_fermi_velocity_1e5_m_per_s": 3.56, "resistivity_times_mean_free_path_1e-16_ohm_m2": 15.1, "lowest_plasma_frequency_eV": 3.4, "highest_plasma_frequency_eV": 3.68, "resistivity_times_mean_free_path_along_best_axis_1e-16_ohm_m2": 13.3, "resistivity_times_mean_free_path_along_worst_axis_1e-16_ohm_m2": 16.2}, "ground_state": {"method": "r²SCAN", "program": "dft", "energy_above_hull_meV_per_atom": 84, "magnetic_order": "none"}, "notes_on_the_results": {"notes": ["The plasma frequency is 3.40 eV in the ab plane and 3.68 along c, with a root mean square of 3.49. On their own k-mesh, these sums have 0.75 states per eV and atom at the Fermi level.", "The resistivity times λ is 16.2 × 10⁻¹⁶ Ω m² in the ab plane and 13.3 along c, with a harmonic mean of 15.1."]}, "run_times": {"this_property": ["r²SCAN single point with band energies, 2 runs (7 atoms, 338 k-points): 22 s (bands at 58 k-points) and 30 s (bands at 144 k-points) on 4 vCPUs (Intel Xeon).", "r²SCAN single point with band energies, 3 runs (7 atoms, 338 k-points): from 16 s to 34 s (both of those: bands at 320 k-points) on 16 vCPUs (Intel Xeon), summing to 75 s.", "BoltzTraP2, band interpolation and Boltzmann transport, 3 runs (7 atoms, 6 bands): from 4 s (58 irreducible k-points) to 5 s (396 irreducible k-points) on 4 vCPUs (AMD EPYC), summing to 13 s.", "Together these used 24 vCPU-minutes."]}}